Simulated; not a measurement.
{"formula": "Ag2O", "space_group": "Pn-3m", "property": "dielectric response", "method": {"name": "r²SCAN perturbation theory, at 0 K", "program": "dft", "known_error": "In our tests against measurements, in r²SCAN, electronic permittivities were typically 5% off (81 crystals)."}, "notes": ["The remaining notes are on the crystal's structure and ground state.", "r²SCAN puts Cu's and Ag's filled d levels too high, so such a compound's gap is typically 0.8 to 1.5 eV too narrow, and can close."], "caution": "Some of these results are doubtful; see the notes after them.", "structure": {"origin_choice": 2, "cell": {"a": 4.757}, "sites": [["Ag", "4b", 0, 0, 0], ["O", "2a", 0.25, 0.25, 0.25]], "relaxed_in": "r²SCAN", "starting_structure": "a measured one from the Crystallography Open Database"}, "values": {"static_permittivity": null, "electronic_permittivity": null, "ionic_permittivity": null, "refractive_index": null, "principal_refractive_indices": null, "birefringence": null, "reflectance_below_the_gap": null, "electronic_polarisability_Å3_per_formula_unit": null, "static_permittivity_tensor": null, "electronic_permittivity_tensor": null, "born_charges_e": null, "infrared_active_frequencies_cm-1": null, "permittivity_that_each_adds": null, "other_optical_frequencies_cm-1": null, "highest_polar_longitudinal_frequency_cm-1": null}, "measured": ["The measured highest infrared-active phonon that isn't an LO mode is 540 cm⁻¹, at 300 K, by infrared absorption, on a powder in polyethylene (Lan et al., arXiv:1402.3603, 2014).", "A measured frequency includes anharmonicity, which a harmonic one leaves out, and a mode that the measurement doesn't see can lie higher."], "ground_state": {"method": "r²SCAN", "program": "dft", "energy_above_hull_meV_per_atom": 0, "magnetic_order": "none"}, "notes_on_the_results": {"notes": ["The numbers that follow are only as calculated, and are too unsure to count as results. In r²SCAN the least direct gap is only 0.24 eV, which is too small for us to rely on the response to a field.", "Electronic permittivity ε∞, with the ions held: 6.34. Well below the gap and above the vibrations, the mean gives a refractive index of 2.517.", "Born charges in e, as means over directions: Ag +0.82 (principal values +0.23, +0.23 and +1.99), O −1.63.", "Static permittivity, with the ions free and the cell held: 6.96. Of the 0.63 that the ions add to the mean permittivity, 0.58 comes from the vibration at 549 cm⁻¹ (kinetic energy 84% O and 16% Ag). The polar vibrations' mean frequency, weighted by what each adds and taken over inverse squares, is 294 cm⁻¹.", "Optical vibrations at Γ, without the longitudinal shift, in cm⁻¹: 45 (×3), 64 (×2), 94* (×3), 255, 436 (×3), 549* (×3). Those marked * are infrared-active. The lowest optical vibration's kinetic energy is 100% Ag, and the highest one's 84% O and 16% Ag. With the field that a long polar wave brings, the highest frequency in any direction is 574 cm⁻¹."]}, "run_times": {"this_property": ["r²SCAN DFPT Γ-point phonons, permittivity and Born charges with their ground state (6 atoms, 500 k-points, 600-point k-mesh for the field's response in a reduced basis): 83 s on 16 vCPUs (AMD EPYC)."]}}